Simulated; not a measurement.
{"formula": "YAsP4", "space_group": "P2_1/m", "property": "lattice thermal conductivity", "of": {"temperature_K": 600}, "method": {"name": "the phonons' Boltzmann equation with three-phonon, four-phonon and isotope scattering, and wave-like tunnelling between branches, on forces from r²SCAN", "program": "The DFT code, phono3py 4.13 and FourPhonon 1.3, with our own scripts for the force constants", "known_error": "In our test of r²SCAN near 300 K on 44 crystals that are bonded in three dimensions, it lay typically 13% above single crystals' measured values and 50% above polycrystals', and one in ten was off by a factor of 2."}, "notes": ["As and P are ordered here on sites with like surroundings, over which a real sample may mix them at random. The conductivity is the ordered model's. Scattering by disorder is left out, so the disordered alloy's may be several times lower, above all where it mixes unlike masses.", "The conductivity is a mean over directions, for the perfect lattice as it is at 0 K, whether or not that survives to this temperature.", "The force constants were fitted to the forces in 118 randomly displaced supercells, with Born charges found by perturbation theory with r²SCAN.", "The strongest bonds set the cubic forces' share, which says little of a loosely held atom.", "The carriers' medians are weighted by the heat that each mode carries, and that of the free path needn't be the product of the other two. These medians follow whichever modes still carry the heat, so more scattering can raise them.", "Branches are counted from the lowest at each wavevector.", "The phonons' mesh has 847 wavevectors, and a listed mode's share of the heat is that of all its equivalent wavevectors together. The modes nearest Γ also stand for the longer waves that the mesh misses, so their shares, and those of the lowest frequencies, depend on the mesh.", "Tunnelling between branches is in the conductivity, and is left out of the shares of the heat and of the medians.", "An element's sites are numbered in the order in which the structure lists them.", "Wavevectors q are in the reciprocal axes of the conventional cell."], "caution": "The crystal's structure or ground state is in some doubt; see the notes after the results.", "structure": {"cell": {"a": 5.004, "b": 9.553, "c": 5.418, "beta": 101.84}, "sites": [["Y", "2e", 0.014, 0.25, 0.1562], ["As", "2e", 0.7368, 0.25, 0.6109], ["P", "4f", 0.2887, 0.0255, 0.9042], ["P", "4f", 0.3827, 0.0886, 0.5481]], "relaxed_in": "r²SCAN", "starting_structure": "a calculated one, made by putting other elements into a structure from the Materials Project or the Crystallography Open Database and relaxing it with the learned potential PET-OMat"}, "values": {"conductivity_W_per_m_K": 3.9, "conductivity_by_axis_W_per_m_K": {"a": 3.2, "b": 4.3, "c": 4.3}, "principal_conductivities_W_per_m_K": [2.9, 4.3, 4.4], "isotopically_pure_conductivity_W_per_m_K": 3.9, "conductivity_in_100_nm_grains_W_per_m_K": 2.7, "conductivity_by_axis_within_one_100_nm_grain_W_per_m_K": {"a": 2.1, "b": 3.0, "c": 2.9}, "frequency_below_which_heat_is_carried_in_100_nm_grains_cm-1": {"50%": 73, "90%": 141}, "percent_of_heat_by_the_lowest_three_branches_in_100_nm_grains": 65, "lattice_thermal_diffusivity_mm2_per_s": 2.0, "isochoric_heat_capacity_MJ_per_m3_K": 1.89, "heat_carriers": {"median_free_path_nm": 34, "median_speed_km_per_s": 3.0, "median_lifetime_ps": 9.8, "percent_of_heat_capacity_that_carries_half_the_heat": 0.91}, "frequency_below_which_heat_is_carried_cm-1": {"50%": 60, "90%": 129}, "percent_of_heat_by_frequency_cm-1": {"0 to 20": 4, "20 to 40": 24, "40 to 60": 22, "60 to 80": 20, "80 to 100": 11, "100 to 120": 6, "120 to 140": 6, "140 to 160": 2, "over 160": 5}, "percent_of_heat_by_branch": {"1": 24, "2": 25, "3": 26, "4": 4, "5": 5, "6": 2, "7 to 36": 14}, "modes_that_carry_the_most_heat": [{"branch": 3, "at": "q = (0, 1/7, 0)", "equivalent_wavevectors": 2, "frequency_cm-1": 32, "speed_km_per_s": 6.2, "lifetime_ps": 51, "percent_of_heat": 3.2}, {"branch": 3, "at": "q = (0, 0, 1/11)", "equivalent_wavevectors": 2, "frequency_cm-1": 35, "speed_km_per_s": 6.1, "lifetime_ps": 38, "percent_of_heat": 2.8}, {"branch": 3, "at": "q = (0, 1/7, 1/11)", "equivalent_wavevectors": 4, "frequency_cm-1": 45, "speed_km_per_s": 5.8, "lifetime_ps": 20, "percent_of_heat": 2.1}, {"branch": 3, "at": "q = (1/11, 0, 0)", "equivalent_wavevectors": 2, "frequency_cm-1": 32, "speed_km_per_s": 5.2, "lifetime_ps": 36, "percent_of_heat": 2.1}, {"branch": 2, "at": "q = (1/11, 1/7, 0)", "equivalent_wavevectors": 4, "frequency_cm-1": 29, "speed_km_per_s": 3.5, "lifetime_ps": 43, "percent_of_heat": 1.8}, {"branch": 2, "at": "q = (0, 1/7, 1/11)", "equivalent_wavevectors": 4, "frequency_cm-1": 30, "speed_km_per_s": 3.8, "lifetime_ps": 38, "percent_of_heat": 1.7}, {"branch": 3, "at": "q = (1/11, 1/7, 0)", "equivalent_wavevectors": 4, "frequency_cm-1": 44, "speed_km_per_s": 5.5, "lifetime_ps": 14, "percent_of_heat": 1.4}, {"branch": 2, "at": "q = (0, 0, 1/11)", "equivalent_wavevectors": 2, "frequency_cm-1": 19, "speed_km_per_s": 3.3, "lifetime_ps": 61, "percent_of_heat": 1.3}], "heat_capacity_weighted_anharmonic_linewidth_percent_of_frequency": 2.1, "cubic_forces_at_classical_thermal_displacements_percent_of_harmonic": 23, "four_phonon_percent_of_heat_carrying_phonons_scattering": 7, "tunnelling_percent_of_conductivity": 3}, "ground_state": {"method": "r²SCAN", "program": "dft", "energy_above_hull_meV_per_atom": 15, "magnetic_order": "none"}, "notes_on_the_results": {"notes": ["The direction of the lowest principal value lies 12° from the normal to b and c.", "The conductivity would be 8% higher without four-phonon scattering, and unchanged in the relaxation-time approximation.", "Our own correction for the longest sound waves, which phono3py's mesh samples poorly, gives 12% of the conductivity.", "The grains' walls are taken to scatter every phonon. The conductivity in grains includes 0.13 W/(m K) of tunnelling, which was calculated again with the walls' scattering added to the modes' widths. The values by axis within one grain include tunnelling.", "Tunnelling isn't calculated again for the mean values without four-phonon scattering and with one isotope of each element, but is held at 0.13 W/(m K).", "By the fitted force constants, the lowest optical mode at Γ is 93 cm⁻¹, with 52% of its kinetic energy on As, 35% on Y and 13% on P (12% on P2); and the lowest mode of the waves that double the cell, at q = (0, 1/2, 0), is 53 cm⁻¹, with 38% of its kinetic energy on P (20% on P2 and 18% on P1), 32% on As and 30% on Y. A mode can be low because its atoms are heavy, so these shares needn't show which atom is held most loosely.", "A separate calculation of its harmonic spectrum, by frozen waves, found no imaginary mode at its own wavevectors.", "The remaining notes are on the crystal's structure and ground state.", "In r²SCAN, a gap as narrow as this crystal's is often half the real one, or less."]}, "run_times": {"this_property": ["Drawing of randomly displaced supercells: 1 s on 4 vCPUs (Intel Xeon).", "r²SCAN single point, 39 runs: from 5 s (48 atoms, 2×2×2 k-mesh) to 30 s (60 atoms, 6 k-points) on 16 vCPUs, summing to 6.3 min.", "r²SCAN single point, 83 runs: from 10 s (36 atoms, 2×2×2 k-mesh) to 1.9 min (60 atoms, 2×2×2 k-mesh) on 4 vCPUs, summing to 44 min.", "r²SCAN DFPT permittivity and Born charges with their ground state (12 atoms, 108 k-points, further k-points of its own for the field's response): 53 s on 16 vCPUs (AMD EPYC).", "phono3py and FourPhonon, phonon Boltzmann transport with three-phonon scattering and randomly sampled four-phonon processes, after a fit of force constants to given forces (12 atoms, 847 three-phonon q-points): 6.5 min on 16 vCPUs (AMD EPYC).", "Together these used 6.6 vCPU-hours."]}}